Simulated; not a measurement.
{"formula": "Y2CrO6", "space_group": "C2/c", "property": "lattice thermal conductivity", "of": {"temperature_K": 600}, "method": {"name": "the phonons' Boltzmann equation with three-phonon, four-phonon and isotope scattering, and wave-like tunnelling between branches, on forces from r²SCAN", "program": "The DFT code, phono3py 4.13 and FourPhonon 1.3, with our own scripts for the force constants", "known_error": "In our tests near 300 K, some in PBEsol, crystals that were too anharmonic for this method or had imaginary modes came out at 0.3 to 4 times the measured value."}, "notes": ["The crystal is taken as perfectly ordered, and any mixing of its elements on one kind of site, as in a solid solution, would usually lower the conductivity, and greatly if their masses differ widely.", "An element's sites are numbered in the order in which the structure lists them.", "Wavevectors q are in the reciprocal axes of the conventional cell.", "The remaining notes are on the crystal's structure and ground state.", "The gap in r²SCAN is typically 20 to 30% too narrow, by our tests."], "caution": "Some of these results are doubtful; see the notes after them.", "structure": {"cell": {"a": 13.301, "b": 4.316, "c": 8.108, "beta": 108.49}, "sites": [["Y", "8f", 0.175, 0.0115, 0.0861], ["Cr", "4e", 0, 0.4571, 0.25], ["O", "8f", -0.0007, 0.2299, 0.4126], ["O", "8f", 0.1051, 0.3263, 0.8062], ["O", "8f", 0.2408, 0.4699, 0.6216]], "relaxed_in": "r²SCAN", "starting_structure": "a calculated one from the Open Quantum Materials Database"}, "values": {"conductivity_W_per_m_K": null}, "ground_state": {"method": "r²SCAN", "program": "dft", "energy_above_hull_meV_per_atom": 0, "magnetic_order": "none"}, "notes_on_the_results": {"notes": ["The conductivity isn't settled, since at 600 K the calculated widths of its phonons are on average 12.6% of their frequencies, and we trust this perturbation theory only up to 8%. Without four-phonon scattering, whose calculated rates are unsure once they are so high, the mean width would be 6.7%. The fitted force constants give no imaginary phonon.", "The solution itself came to 1.25 W/(m K), as a mean over directions. That and the figures below may be far off, and count as no values. In our tests, crystals that were too anharmonic mostly came out at 0.4 to 0.9 times their measured conductivities, but CuI at 4 times. The force constants were fitted to the forces in 78 randomly displaced supercells, with Born charges found by perturbation theory with r²SCAN.", "By direction, the solution came to 1.06 W/(m K) along a, 1.38 along b and 1.34 along c.", "The heat capacity is 3.09 MJ/(m³ K). In displacements as large as classical thermal motion's, the cubic forces are 20% of the harmonic ones. The strongest bonds set that figure, which says little of a loosely held atom. Over all the modes, most of which carry little heat, the phonons' widths are on average 12.6% of their frequencies, and would be 6.7% without four-phonon scattering. Four-phonon collisions make 35% of the scattering of those that carry the heat.", "Half of the heat is carried by phonons below 82 cm⁻¹, and nine tenths below 496, in a spectrum that reaches 1008 and whose widest gap runs from 555 to 862. Half is carried by free paths of over 1.2 nm, in modes that hold 1.8% of the heat capacity. Half is carried by phonons that are faster than 2.6 km/s, and half by those that live longer than 0.51 ps. These medians follow whichever modes still carry the heat, so more scattering can raise them.", "By frequency, in steps of 100 cm⁻¹ from zero, the shares of the heat are 56, 17, 4, 6, 7, 4, 0, 0 and 2%, with 3% above 900. By branch, counted from the lowest at each wavevector, the first 6 carry 13, 24, 15, 4, 3 and 2%, and the other 48 together 39%.", "These are the 8 modes with the largest shares of the heat on this mesh of 462 wavevectors, each with its number of equivalent wavevectors, its frequency, speed and lifetime, and their joint share: branch 3 at q = (0, 0, 1/7), ×2, 38 cm⁻¹, 6.0 km/s, 4.0 ps, 3.2%; branch 1 at q = (0, 0, 1/7), ×2, 16 cm⁻¹, 3.8 km/s, 7.0 ps, 2.2%; branch 2 at q = (0, 1/11, 1/7), ×4, 30 cm⁻¹, 3.2 km/s, 4.8 ps, 2.2%; branch 3 at q = (0, 1/11, 0), ×2, 44 cm⁻¹, 6.0 km/s, 2.1 ps, 2.1%; branch 2 at q = (0, 1/11, 0), ×2, 27 cm⁻¹, 3.8 km/s, 5.0 ps, 2.0%; branch 2 at q = (1/3, 1/11, −1/7), ×4, 36 cm⁻¹, 3.5 km/s, 2.9 ps, 1.7%; branch 3 at q = (1/3, 0, −1/7), ×2, 54 cm⁻¹, 5.7 km/s, 1.6 ps, 1.6%; branch 3 at q = (1/3, 0, 0), ×2, 47 cm⁻¹, 5.1 km/s, 1.8 ps, 1.5%. The modes nearest Γ also stand for the longer waves that the mesh misses, so their shares, and those of the lowest frequencies, depend on the mesh. The four-phonon rates are sampled at random, so the lifetime and share of a mode that is scattered mostly that way can be far off.", "It would be 40% higher without four-phonon scattering, the same with one isotope of each element, and the same by relaxation times, which treat every collision as resisting the flow. Tunnelling between modes gives 57% of it, or 0.72 W/(m K), which is left out of the shares of the heat above. Our own correction for the longest sound waves, which phono3py's mesh samples poorly, gives 4% of the conductivity. In grains of 100 nm, whose walls scatter every phonon, it is 1.23 W/(m K), or 98% as much. That includes 0.72 W/(m K) of tunnelling, which was calculated again with the walls' scattering added to the modes' widths. Of the heat in those grains, tunnelling aside, half is carried below 90 cm⁻¹ and nine tenths below 499, and the lowest three branches carry 50%. With tunnelling, the conductivity within such a grain is 1.04 W/(m K) along a, 1.35 along b and 1.31 along c. Tunnelling isn't calculated again for the mean values without four-phonon scattering and with one isotope of each element, but is held at 0.72 W/(m K).", "By the fitted force constants, the lowest optical mode at Γ is 74 cm⁻¹, with 53% of its kinetic energy on Y and 43% on O (33% on O2); and the lowest mode of the waves that double the cell, at q = (1, 0, 1/2), is 38 cm⁻¹, with 49% of its kinetic energy on Y, 36% on O (22% on O2) and 14% on Cr. Under 40 cm⁻¹ the fit can be off by tens of cm⁻¹, and can hide a weak instability. A mode can be low because its atoms are heavy, so these shares needn't show which atom is held most loosely.", "At 600 K its phonons are strongly damped. Heat then also shifts their frequencies, which is left out, and can change the value by a third or more.", "A separate calculation of its harmonic spectrum, by frozen waves, found no imaginary mode at its own wavevectors."]}, "run_times": {"this_property": ["Drawing of randomly displaced supercells: 3 s on 4 vCPUs (AMD EPYC).", "r²SCAN single point, 54 runs: from 8 s (90 atoms, 4 k-points) to 25 s (72 atoms, 2×2×2 k-mesh) on 16 vCPUs, summing to 11 min.", "r²SCAN single point, 28 runs: from 19 s (54 atoms, 6 k-points) to 29 s (72 atoms, 4 k-points) on 4 vCPUs (AMD EPYC), summing to 11 min.", "r²SCAN DFPT permittivity and Born charges with their ground state (18 atoms, 80 k-points, further k-points of its own for the field's response): 22 s on 16 vCPUs (AMD EPYC).", "phono3py and FourPhonon, phonon Boltzmann transport with three-phonon scattering and randomly sampled four-phonon processes, after a fit of force constants to given forces (18 atoms, 462 three-phonon q-points): 7.9 min on 16 vCPUs (AMD EPYC).", "Together these used 6.0 vCPU-hours."]}}